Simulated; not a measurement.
{"formula": "Rb2Pd2US4", "space_group": "C2/m", "property": "plasma frequency and Fermi velocity", "method": {"name": "r²SCAN", "program": "The DFT code and BoltzTraP2 26.3.1", "known_error": "In our tests on 28 metals, its plasma frequencies missed the measured ones by 13% in the median and were mostly too high, most of all in the magnets Fe and FeSn, at 1.7 and 2.6 times the measured."}, "notes": ["BoltzTraP2 interpolated the bands from 5734 irreducible k-points. The sums over the Fermi surface are at 300 K, without spin–orbit coupling, averaged over magnetic domains. The plasma frequency is Drude's, unscreened. All electrons are taken to have one mean free path λ, which isn't calculated. Correlations that make electrons heavier are left out.", "In reality an actinide's 5f bands are much changed by spin–orbit coupling and by correlation, which are left out, so these figures are only a rough guide wherever those bands reach the Fermi level.", "These are the figures of the magnetic order that is given, and can change much with that order.", "The remaining notes are on the crystal's structure and ground state.", "A partly filled 5f shell has several states in r²SCAN, and a calculation can end in one that is up to 0.1 eV per atom above the lowest, with another gap and another ranking of the magnetic orders. In our tests, r²SCAN's volumes for metals with moments on uranium ran from 4% too small to 7% too large.", "DFT can miss strong correlation in the 5f bands of uranium, so the real states at the Fermi level may be quite different.", "r²SCAN can give a metal moments that are too large, or that the real one lacks, and can choose the wrong order."], "caution": "Some of these results are doubtful; see the notes after them.", "values": {"plasma_frequency_eV": 0.77, "rms_fermi_velocity_1e5_m_per_s": 1.77, "resistivity_times_mean_free_path_1e-16_ohm_m2": 161, "lowest_plasma_frequency_eV": 0.17, "highest_plasma_frequency_eV": 1.16, "resistivity_times_mean_free_path_along_best_axis_1e-16_ohm_m2": 71.5, "resistivity_times_mean_free_path_along_worst_axis_1e-16_ohm_m2": null}, "structure": {"cell": {"a": 14.662, "b": 4.013, "c": 7.833, "beta": 109.26}, "sites": [["Rb", "4i", 0.1355, 0, 0.5692], ["Pd", "4i", 0.3127, 0, -0.0102], ["U", "2a", 0, 0, 0], ["S", "4i", 0.188, 0, 0.1755], ["S", "4i", 0.4836, 0, 0.2216]], "relaxed_in": "r²SCAN", "starting_structure": "a calculated one from the Alexandria database"}, "ground_state": {"method": "r²SCAN", "program": "dft", "energy_above_hull_meV_per_atom": 40, "magnetic_order": "antiferromagnetic"}, "notes_on_the_results": {"notes": ["The plasma frequency is 1.16 eV along b, 0.63 at 2° from a and 0.17 at 2° from the normal to the ab plane, with a root mean square of 0.77. On their own k-mesh, these sums have 0.17 states per eV and atom at the Fermi level.", "The resistivity times λ is 71.5 × 10⁻¹⁶ Ω m² along b, 234 at 2° from a and 2400 at 2° from the normal to the ab plane, with a harmonic mean of 161. A product of over 999 isn't given as a value, since it is only rough, and the k-mesh's noise can make it far too low.", "A plasma frequency under 0.2 eV may be mostly the k-mesh's noise.", "In this method it has few carriers, whose number rests on a slight overlap of the bands, so these figures are only rough.", "The remaining notes are on the crystal's structure and ground state.", "The ground state's moments on uranium are the spins alone, without the orbital moments that spin–orbit coupling brings. The real moments on uranium, and their order, may be quite different, and in many such metals they vanish.", "Spin–orbit coupling takes the ground state's density of states at the Fermi level from 0.22 to 0.33 per eV per atom."]}, "run_times": {"this_property": ["r²SCAN single point with band energies, 24 runs (18 atoms, 216 k-points, spin-polarised): from 1.9 min (bands at 92 k-points) to 6.2 min (bands at 510 k-points) on 16 vCPUs (Intel Xeon), summing to 69 min.", "BoltzTraP2, band interpolation and Boltzmann transport, 4 runs (18 atoms, 12 bands): from 2 s (92 irreducible k-points) to 28 s (2,041 irreducible k-points) on 4 vCPUs (AMD EPYC), summing to 37 s.", "BoltzTraP2, band interpolation and Boltzmann transport (18 atoms, 12 bands, 5,734 irreducible k-points): 82 s on 32 vCPUs (AMD EPYC).", "Together these used 19 vCPU-hours."]}}